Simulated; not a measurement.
{"formula": "Pt3ZnSi5", "space_group": "C2/c", "property": "plasma frequency and Fermi velocity", "method": {"name": "r²SCAN", "program": "The DFT code and BoltzTraP2 26.3.1", "known_error": "In our tests on 28 metals, its plasma frequencies missed the measured ones by 13% in the median and were mostly too high, most of all in the magnets Fe and FeSn, at 1.7 and 2.6 times the measured."}, "notes": ["BoltzTraP2 interpolated the bands from 3979 irreducible k-points. The sums over the Fermi surface are at 300 K, without spin–orbit coupling. The plasma frequency is Drude's, unscreened. All electrons are taken to have one mean free path λ, which isn't calculated. Correlations that make electrons heavier are left out."], "values": {"plasma_frequency_eV": 5.01, "rms_fermi_velocity_1e5_m_per_s": 8.01, "resistivity_times_mean_free_path_1e-16_ohm_m2": 17.1, "lowest_plasma_frequency_eV": 4.62, "highest_plasma_frequency_eV": 5.26, "resistivity_times_mean_free_path_along_best_axis_1e-16_ohm_m2": 15.3, "resistivity_times_mean_free_path_along_worst_axis_1e-16_ohm_m2": 18.9}, "structure": {"cell": {"a": 12.996, "b": 5.771, "c": 8.075, "beta": 108.58}, "sites": [["Pt", "4a", 0, 0, 0], ["Pt", "8f", 0.1737, 0.4852, 0.3376], ["Zn", "4e", 0, 0.7296, 0.25], ["Si", "4e", 0, 0.2495, 0.25], ["Si", "8f", 0.1623, 0.2525, 0.5876], ["Si", "8f", 0.1651, 0.2459, 0.0775]], "relaxed_in": "r²SCAN", "starting_structure": "a calculated one from the Alexandria database"}, "ground_state": {"method": "r²SCAN", "program": "dft", "energy_above_hull_meV_per_atom": 0, "magnetic_order": "none"}, "notes_on_the_results": {"notes": ["The plasma frequency is 5.26 eV at 4° from the normal to the ab plane, 5.13 at 4° from a and 4.62 along b, with a root mean square of 5.01. On their own k-mesh, these sums have 0.24 states per eV and atom at the Fermi level.", "The resistivity times λ is 15.3 × 10⁻¹⁶ Ω m² at 6° from the normal to the ab plane, 17.4 at 6° from a and 18.9 along b, with a harmonic mean of 17.1."]}, "run_times": {"this_property": ["r²SCAN single point with band energies, 13 runs (18 atoms, 200 k-points): from 19 s (bands at 320 k-points) to 49 s (bands at 995 k-points) on 16 vCPUs (AMD EPYC), summing to 8.0 min.", "BoltzTraP2, band interpolation and Boltzmann transport, 4 runs (18 atoms, 5 bands): from 9 s (580 irreducible k-points) to 21 s (1,513 irreducible k-points) on 4 vCPUs, summing to 50 s.", "BoltzTraP2, band interpolation and Boltzmann transport (18 atoms, 5 bands, 3,979 irreducible k-points): 73 s on 32 vCPUs (Intel Xeon).", "Together these used 2.8 vCPU-hours."]}}